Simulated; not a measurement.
{"formula": "Mn9Al2Si8O24(OH)8", "space_group": "P-1", "property": "magnetic ground state among collinear orders", "method": {"name": "r²SCAN+U (U = 1.7 eV on Mn)", "program": "dft", "known_error": "On oxides and halides with a U in our tests, it told rightly whether a magnet has a net moment or is an antiferromagnet in 158 of 184, missed measured ordered moments by 0.3 μB on average, and gave an order to 10 of 11 that really have none. Its competing phases and elements may have used any of our builds. Put on one zero, their energies agreed within 0.13 meV per atom in nine of ten, but about one magnetic run in fifty ended in another state."}, "notes": ["The moments are spins alone, and a site's is that within a sphere whose radius is about 0.4 of its atom's shortest bond.", "A label such as Mn1 counts that element's sites, in the structure's order.", "In our tests on oxides of divalent Mn or Ni, the gap in r²SCAN with a U was mostly too narrow, by up to 1.8 eV."], "caution": "Some of these results are doubtful; see the notes after them.", "structure": {"cell": {"a": 7.641, "b": 8.347, "c": 10.38, "alpha": 104.15, "beta": 104.57, "gamma": 93.93}, "sites": [["Mn", "1a", 0, 0, 0], ["Mn", "2i", 0.1203, 0.1635, 0.5568], ["Mn", "2i", 0.1394, 0.3904, 0.0718], ["Mn", "2i", 0.4195, 0.1645, 0.2015], ["Mn", "2i", 0.446, 0.4289, 0.7262], ["Al", "2i", 0.267, 0.7794, 0.1316], ["H", "2i", 0.0221, 0.3254, 0.8074], ["H", "2i", 0.1362, 0.9891, 0.2705], ["H", "2i", 0.3891, 0.5739, 0.9895], ["H", "2i", 0.5007, 0.0159, 0.6264], ["Si", "2i", 0.1797, 0.7429, 0.7991], ["Si", "2i", 0.2062, 0.4321, 0.398], ["Si", "2i", 0.3024, 0.8098, 0.4523], ["Si", "2i", 0.3137, 0.1141, 0.8575], ["O", "2i", 0.011, 0.6284, 0.6754], ["O", "2i", 0.0543, 0.6381, 0.1323], ["O", "2i", 0.1214, 0.7674, 0.9436], ["O", "2i", 0.1396, 0.9252, 0.4421], ["O", "2i", 0.1766, 0.9829, 0.1883], ["O", "2i", 0.1995, 0.9267, 0.7695], ["O", "2i", 0.2275, 0.6322, 0.4673], ["O", "2i", 0.2472, 0.1652, 0.9983], ["O", "2i", 0.2552, 0.2422, 0.7638], ["O", "2i", 0.2734, 0.3442, 0.5199], ["O", "2i", 0.3133, 0.3958, 0.2791], ["O", "2i", 0.3555, 0.5761, 0.0738], ["O", "2i", 0.3651, 0.6622, 0.8054], ["O", "2i", 0.3851, 0.7872, 0.3204], ["O", "2i", 0.4661, 0.8932, 0.5967], ["O", "2i", 0.471, 0.9053, 0.1162]], "relaxed_in": "r²SCAN+U (U = 1.7 eV on Mn)", "starting_structure": "a measured one from the Crystallography Open Database"}, "values": {"magnetic_order": "ferrimagnetic", "kind_of_order_is_decided_in_this_method": false, "net_moment_μB_per_formula_unit": 5.0, "magnetisation_T": 0.095, "site_moments_μB": {"Mn1": 4.23, "Mn2": [4.05, -4.05], "Mn3": -4.25, "Mn4": 4.26, "Mn5": [4.23, -4.23], "O13": [0.05, 0.0]}, "list_of_orders": [{"order": "spins opposed in all of the Mn2–Mn2 pairs at 3.02 Å, all of the Mn3–Mn3 pairs at 3.20 Å, none of the Mn4–Mn5 pairs at 3.32 Å and none of the Mn2–Mn4 pairs at 4.80 Å", "energy_meV_per_magnetic_atom": -9.9}, {"order": "spins opposed in all of the Mn2–Mn2 pairs at 3.02 Å, all of the Mn3–Mn3 pairs at 3.20 Å, all of the Mn4–Mn5 pairs at 3.32 Å and all of the Mn2–Mn4 pairs at 4.80 Å", "energy_meV_per_magnetic_atom": -9.6}, {"order": "spins opposed in all of the Mn2–Mn2 pairs at 3.02 Å, all of the Mn3–Mn3 pairs at 3.20 Å, none of the Mn4–Mn5 pairs at 3.32 Å and all of the Mn2–Mn4 pairs at 4.80 Å", "energy_meV_per_magnetic_atom": -9.5}, {"order": "the ground state's order (spins opposed in all of the Mn2–Mn2 pairs at 3.02 Å, none of the Mn3–Mn3 pairs at 3.20 Å, half of the Mn4–Mn5 pairs at 3.32 Å and half of the Mn2–Mn4 pairs at 4.80 Å)", "energy_meV_per_magnetic_atom": -9.2}, {"order": "parallel spins", "energy_meV_per_magnetic_atom": 0}]}, "ground_state": {"method": "r²SCAN+U", "program": "dft", "energy_above_hull_meV_per_atom": 0}, "notes_on_the_results": {"notes": ["By their coarse meshes of k-points, the list's energies can be several meV off.", "The magnetic order is undecided, since the lowest states are too close to rank with confidence. One of them has opposed spins and no net moment, and the values are for another. Spins are opposed in all of the Mn2–Mn2 pairs at 2.98 Å and in all of the Mn2–Mn5 pairs at 3.05 Å.", "No state is clearly lower than this one, of those found from 51 collinear starts. The list's distances and energies, per Mn, are from rougher runs with fewer k-points, on the structure relaxed from parallel spins. With the two compared states relaxed and with the full k-points, this state lies 10.3 meV per Mn below parallel spins. The list leaves out further states, from −9.5 up."]}}